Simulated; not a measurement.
{"reaction": "Cr(CO)5(PF3) → Cr(CO)5 + PF3", "what": "Loss of PF3 from pentacarbonyl(trifluorophosphine)chromium as a neutral molecule, in the gas", "ligands": {"CO": "carbonyl", "PF3": "trifluorophosphine"}, "about": "Each species is calculated as one uncharged molecule in vacuum, in its lowest form found, whatever its form in a real solid, liquid or vapour. Molecules are chosen to fill series, and some have never been made.", "series": ["Loss of PF3 from M(CO)5(PF3) as a neutral molecule, in the gas", "Loss of L from Cr(CO)5L as a neutral molecule, in the gas"], "method": {"program": "The DFT code, in Gaussian basis sets, with all electrons and scalar relativity (X2C).", "structures": "Shapes, conformers and spins were searched with the learned potential OrbMol-v2. The lowest few of each spin were then relaxed in PBE0-D3(BJ), which also gave the harmonic vibrations. That used x2c-TZVPPall on C and H, and the energies' basis on other atoms.", "energies": "Single points on those structures, each with a search for lower electronic states, in x2c-TZVPPall (quadruple zeta from K on) with added diffuse functions, and with no counterpoise correction. Open shells are unrestricted, and so is a singlet where that lowers it. Each species has the spin that is lowest in ωB97M-V, which is the main method. ωB97M(2) is a double hybrid. Its second-order term can fail badly for a partly filled d shell, above all in the first row.", "CCSD(T)": "On restricted Hartree–Fock orbitals, in x2c-TZVPPall, plus MP2's change on going to x2c-QZVPPall with added diffuse functions. Hf to Hg instead have cc-pwCVTZ-PP and cc-pwCVQZ-PP, with core potentials. The valence is correlated, with any shells just under it, and the rest is frozen. It isn't extrapolated to a complete basis.", "thermal_terms": "An ideal gas at 1 bar, of rigid rotors with PBE0-D3(BJ)'s unscaled harmonic vibrations. The entropy of modes under about 100 cm⁻¹ is damped by Grimme's formula. Only one conformer counts, so entropies and free energies of floppy molecules are rough. All the methods share these terms, and the spin–orbit shift.", "charges_and_bond_orders": "Intrinsic charges and spin populations come from the DFT code's own form of intrinsic atomic orbitals, and bond orders are Wiberg–Mayer indices in similar orbitals.", "spin_orbit_coupling": "Only degenerate radicals' first-order lowering is counted, from their PBE0 orbitals, or for a free atom from the DFT code's built-in PBE atom."}, "check_against_measurements": "On 25 measured binding enthalpies of neutral ligands (mostly CO on transition metals, and amines and ethers on group 13), ωB97M-V is off by a mean of 13 kJ/mol (12%), and misses the marks that were set beforehand. Its changes between like molecules are 52% off, and 23 of the 27 clear ones have the right sign. The other methods' mean errors are PBE0-D3(BJ) 14% (a miss), r²SCAN-D4 17% (a miss), ωB97M(2) 27% (a miss), CCSD(T) 9.9% on 18. CCSD(T)'s leaves out 2 cases with a free Cu atom or opposed spins, withheld by a rule made after this check showed that such values can be far off.", "check_of_the_search": "Of 139 random reactions that were searched again, with 2.5 times the effort and other random starts, 0 of 263 species and 2 of 32 saddles came out over 4 kJ/mol lower. The largest fall in a barrier was 41 kJ/mol (13%). The reaction enthalpies moved by a mean of 0.1 kJ/mol (0.04%). That leaves out 1 whose repeat hadn't ended.", "products_less_reactants": {"enthalpy_at_298_K_kJ_per_mol": {"ωB97M-V": 161.5, "PBE0-D3(BJ)": 174.6, "r²SCAN-D4": 172.5, "ωB97M(2)": 188.4, "CCSD(T)": 178.3}, "agreement": "The 5 values agree on its sign. They span 27 kJ/mol, or 17% of ωB97M-V's.", "its_parts_kJ_per_mol": {"ωB97M-V electronic energy": 169.5, "spin–orbit shift": 0.0, "PBE0-D3(BJ) zero-point energy": -8.3, "heating to 298 K": 0.2}, "PBE0-D3(BJ)_entropy_at_298_K_J_per_mol_K": 176, "ωB97M-V_Gibbs_energy_at_1_bar_kJ_per_mol": {"298 K": 109, "500 K": 72, "700 K": 35}, "D3(BJ)_dispersion's_part_of_PBE0's_value_kJ_per_mol": 20.5}, "the_broken_bond_in_PBE0-D3(BJ)": {"ligand": "PF3", "distances_Å": {"Cr–P": 2.204}, "bond_order": 0.62, "relaxed_force_constant_N_per_m": 190, "ligand's_intrinsic_charge_e": 0.14, "ligand's_Bader_charge_e": -0.05, "electronic_energy_to_part_the_unrelaxed_fragments_kJ_per_mol": 187, "their_relaxation_afterwards_kJ_per_mol": {"the rest": -4, "the ligand": -1}}, "ceilings_on_the_rate": {"method": "A rough ceiling, as no path was searched: the equilibrium constant, times the rate at which the two products would rejoin if every collision of hard spheres 5 Å across did so, and at most kT/h. A barrier to rejoining, a change of spin or the need to line up makes the real rate lower, perhaps by powers of ten. It's the forward rate alone, in the high-pressure limit, so a small molecule at a reactor's pressure can be far slower, and a surface far faster. The rates aren't checked against measurements, and an error of 10 kJ/mol changes one 8-fold at 300 °C. The methods share their entropies, whose error can be tenfold too, and isn't in the spread.", "200 °C": {"log10_of_the_rate_per_s": {"ωB97M-V": 1.2, "PBE0-D3(BJ)": -0.2, "r²SCAN-D4": 0.0, "ωB97M(2)": -1.7, "CCSD(T)": -0.6}, "spread_across_methods_in_powers_of_ten": 3.0, "in_ωB97M-V": {"set_by": "the products' parting", "ΔH_kJ_per_mol": 159, "log10_of_the_prefactor_of_exp(−ΔH/RT)_per_s": 18.8}}, "300 °C": {"log10_of_the_rate_per_s": {"ωB97M-V": 4.4, "PBE0-D3(BJ)": 3.2, "r²SCAN-D4": 3.3, "ωB97M(2)": 1.9, "CCSD(T)": 2.8}, "spread_across_methods_in_powers_of_ten": 2.5, "in_ωB97M-V": {"set_by": "the products' parting", "ΔH_kJ_per_mol": 158, "log10_of_the_prefactor_of_exp(−ΔH/RT)_per_s": 18.8}}, "400 °C": {"log10_of_the_rate_per_s": {"ωB97M-V": 6.5, "PBE0-D3(BJ)": 5.5, "r²SCAN-D4": 5.7, "ωB97M(2)": 4.4, "CCSD(T)": 5.2}, "spread_across_methods_in_powers_of_ten": 2.1, "in_ωB97M-V": {"set_by": "the products' parting", "ΔH_kJ_per_mol": 157, "log10_of_the_prefactor_of_exp(−ΔH/RT)_per_s": 18.7}}}, "species": [{"species": "Cr(CO)5(PF3)", "name": "pentacarbonyl(trifluorophosphine)chromium", "formula": "C5CrF3O5P", "spin": "singlet", "spins_tried": ["singlet", "triplet", "quintet"], "starts_relaxed": {"by the learned potential": 26, "by DFT, until clearly higher": 3}, "in_PBE0-D3(BJ)": {"bonds_to_the_centre": [{"ligand": "CO", "count": 5, "distances_Å": {"Cr–C": 1.885}, "bond_order": 0.79, "relaxed_force_constant_N_per_m": 251, "ligand's_intrinsic_charge_e": -0.08}, {"ligand": "PF3", "count": 1, "distances_Å": {"Cr–P": 2.204}, "bond_order": 0.62, "relaxed_force_constant_N_per_m": 190, "ligand's_intrinsic_charge_e": 0.14}], "angles_degrees": {"C–Cr–C": [90, 179], "C–Cr–P": [89, 90, 91, 179]}, "centre's_charge_e": {"intrinsic": 0.19, "Bader": 1.07}, "dipole_moment_D": 0.09, "highest_filled_level_eV": -7.51, "orbital_gap_eV": 6.03, "zero_point_energy_kJ_per_mol": 143.2, "entropy_at_298_K_J_per_mol_K": 528, "strongest_harmonic_infrared_bands_[cm⁻¹,km/mol]": [[701, 331], [886, 488], [896, 299], [2096, 3640], [2112, 748]], "atoms_Å": "Cr 0.000 0.000 0.000; C -0.805 0.078 -1.702; O -1.281 0.126 -2.735; C 1.691 0.124 -0.808; O 2.712 0.200 -1.301; C -0.067 1.881 0.126; O -0.096 3.016 0.200; C 0.822 -0.078 1.698; O 1.323 -0.124 2.718; C 0.091 -1.880 -0.122; O 0.157 -3.013 -0.198; F -3.032 1.006 0.651; P -2.007 -0.143 0.901; F -2.929 -1.338 0.510; F -2.172 -0.243 2.449"}}, {"species": "Cr(CO)5", "name": "pentacarbonylchromium", "formula": "C5CrO5", "spin": "singlet", "spins_tried": ["singlet", "triplet", "quintet"], "starts_relaxed": {"by the learned potential": 40, "by DFT, until clearly higher": 3}, "in_PBE0-D3(BJ)": {"bonds_to_the_centre": [{"ligand": "CO", "count": 4, "distances_Å": {"Cr–C": 1.893}, "bond_order": 0.79, "relaxed_force_constant_N_per_m": 225, "ligand's_intrinsic_charge_e": -0.07}, {"ligand": "CO", "count": 1, "distances_Å": {"Cr–C": 1.82}, "bond_order": 1.06, "relaxed_force_constant_N_per_m": 303, "ligand's_intrinsic_charge_e": -0.09}], "angles_degrees": {"C–Cr–C": [90, 179]}, "centre's_charge_e": {"intrinsic": 0.38, "Bader": 1.15}, "dipole_moment_D": 2.3, "highest_filled_level_eV": -7.08, "orbital_gap_eV": 3.7, "zero_point_energy_kJ_per_mol": 112.5, "entropy_at_298_K_J_per_mol_K": 430, "strongest_harmonic_infrared_bands_[cm⁻¹,km/mol]": [[463, 109], [682, 174], [701, 89], [2059, 860], [2081, 4323]], "atoms_Å": "Cr 0.000 0.000 0.000; C 1.654 0.601 -0.699; O 2.616 0.977 -1.177; C -0.803 0.420 -1.579; O -1.307 0.685 -2.572; C -1.668 -0.594 0.671; O -2.698 -0.934 1.015; C -0.367 1.746 0.633; O -0.617 2.809 0.955; C 0.353 -1.739 -0.661; O 0.535 -2.766 -1.116"}}, {"species": "PF3", "name": "phosphorus trifluoride", "formula": "F3P", "smiles": "FP(F)F", "spin": "singlet"}], "run_times": ["search over shapes, conformers and spins, with the learned potential OrbMol-v2, 3 runs (4 to 15 atoms): 13 to 100 s each on 4 vCPUs (AMD EPYC).", "PBE0-D3(BJ) relaxations and vibrations, in the DFT code, 2 runs (11 to 15 atoms): 739 to 3,104 s each on 8 vCPUs (AMD EPYC).", "single points in four functionals, with PBE0's charges and bond orders, in the DFT code, 2 runs (11 to 15 atoms): 306 to 358 s each on 8 vCPUs (AMD EPYC).", "PBE0-D3(BJ) relaxations and vibrations, in the DFT code (4 atoms): 23 s on 4 vCPUs (AMD EPYC).", "single points in four functionals, with PBE0's charges and bond orders, in the DFT code (4 atoms): 13 s on 4 vCPUs (AMD EPYC).", "CCSD(T) in a triple-zeta basis, and MP2 in a quadruple-zeta one, in the DFT code (15 atoms): 38 s on one H200.", "CCSD(T) in a triple-zeta basis, and MP2 in a quadruple-zeta one, in the DFT code (11 atoms): 528 s on 16 vCPUs (AMD EPYC).", "CCSD(T) in a triple-zeta basis, and MP2 in a quadruple-zeta one, in the DFT code (4 atoms): 8 s on 4 vCPUs (AMD EPYC).", "PBE0-D3(BJ) single points of the two unrelaxed fragments, in the DFT code (11 atoms): 30 s on 8 vCPUs (AMD EPYC)."]}